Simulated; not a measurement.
{"formula": "MgW4O12", "space_group": "P1", "property": "Bader charges", "method": {"name": "r²SCAN+U (U = 3 eV on W), with Bader's analysis of the density", "program": "our DFT code", "known_error": "In our tests on over 100 crystals, our DFT code's and VASP's mean charges of an element differed by 0.01 e in the median, and by about 0.3 e at most, in perchlorates, where our DFT code's match a calculation with all the electrons."}, "notes": ["Sites are numbered by element in the order of the structure's list, and are given only where an element's atoms differ by 0.05 e or more.", "A Bader charge is not an oxidation state: in a salt it's usually smaller, and in an alloy it also counts how the atoms share the space.", "Our own script averages the atoms' charges, and gives any maximum of the density on a bond between two like atoms of a non-metal or metalloid to those atoms.", "Electrons between the atoms, as in an electride, count as an atom's unless the density has a maximum there.", "The values leave out spin–orbit coupling.", "The remaining notes are on the crystal's structure and ground state.", "The magnetic orders were compared without spin–orbit coupling, which is strong on W, and can change which is lowest.", "r²SCAN+U can choose the wrong magnetic order, or give one to a crystal that really has none.", "A U can give moments to a compound with one d electron that really has none, as it does the metal SrVO₃, and VO₂, whose ions really pair."], "caution": "The crystal's structure or ground state is in some doubt; see the notes after the results.", "structure": {"cell": {"a": 7.53, "b": 7.425, "c": 8.438, "alpha": 89.91, "beta": 63.54, "gamma": 90.1}, "sites": [["Mg", "1a", 0.0205, 0.033, 0.0024], ["Mg", "1a", 0.5216, 0.9915, 0.9997], ["W", "1a", 0.135, 0.809, 0.2715], ["W", "1a", 0.1517, 0.3132, 0.2429], ["W", "1a", 0.3869, 0.7837, 0.7588], ["W", "1a", 0.4084, 0.2889, 0.7383], ["W", "1a", 0.6375, 0.7978, 0.2682], ["W", "1a", 0.6436, 0.3023, 0.2456], ["W", "1a", 0.8963, 0.7749, 0.763], ["W", "1a", 0.8976, 0.2801, 0.7365], ["O", "1a", 0.0208, 0.7494, 0.5039], ["O", "1a", 0.0237, 0.3436, 0.4967], ["O", "1a", 0.1285, 0.5557, 0.206], ["O", "1a", 0.1382, 0.2467, 0.7668], ["O", "1a", 0.1386, 0.8648, 0.766], ["O", "1a", 0.1614, 0.055, 0.3009], ["O", "1a", 0.2589, 0.8765, 0.0099], ["O", "1a", 0.2975, 0.236, 0.0008], ["O", "1a", 0.3322, 0.5447, 0.7977], ["O", "1a", 0.3975, 0.3472, 0.2468], ["O", "1a", 0.4063, 0.7766, 0.2268], ["O", "1a", 0.4631, 0.0483, 0.7082], ["O", "1a", 0.5162, 0.752, 0.5047], ["O", "1a", 0.5222, 0.3392, 0.4966], ["O", "1a", 0.5808, 0.0527, 0.2947], ["O", "1a", 0.6242, 0.7811, 0.7952], ["O", "1a", 0.651, 0.3444, 0.7429], ["O", "1a", 0.7049, 0.5536, 0.2084], ["O", "1a", 0.7466, 0.2342, 0.9946], ["O", "1a", 0.776, 0.8774, 0.0055], ["O", "1a", 0.8769, 0.0458, 0.6992], ["O", "1a", 0.8939, 0.8545, 0.2535], ["O", "1a", 0.9118, 0.2511, 0.2181], ["O", "1a", 0.9164, 0.5423, 0.8014]], "relaxed_in": "r²SCAN+U (U = 3 eV on W)", "starting_structure": "a calculated one from the Materials Project"}, "values": {"mean_charges_e": {"Mg": 1.79, "W": 3.1, "O": -1.18}, "charges_of_unlike_sites_e": {"W1": 3.16, "W2": 3.15, "W3": 2.97, "W4": 3.15, "W5": 3.1, "W6": 3.11, "W7": 2.97, "W8": 3.17, "O1": -1.09, "O2": -1.11, "O3": -1.11, "O4": -1.23, "O5": -1.25, "O6": -1.15, "O7": -1.38, "O8": -1.28, "O9": -1.12, "O10": -1.11, "O11": -1.22, "O12": -1.14, "O13": -1.08, "O14": -1.09, "O15": -1.16, "O16": -1.24, "O17": -1.12, "O18": -1.12, "O19": -1.28, "O20": -1.38, "O21": -1.11, "O22": -1.22, "O23": -1.25, "O24": -1.1}, "mean_basin_volumes_Å3": {"Mg": 5.3, "W": 9.2, "O": 13.9}}, "ground_state": {"method": "r²SCAN+U", "program": "our DFT code", "energy_above_hull_meV_per_atom": 97, "magnetic_order": "ferrimagnetic"}, "notes_on_the_results": {"notes": ["The remaining notes are on the crystal's structure and ground state.", "The crystal's structure is within 0.1 Å of space group Cm.", "The crystal's relaxation began in space group P1 with 17 atoms in the primitive cell, and didn't keep that symmetry.", "Another structure of this formula, one from the Materials Project in space group Pm, lies 18 meV per atom below the crystal.", "The ground state's Fermi level lies about 1.1 eV above a gap of about 1.5 eV, with 4 electrons between them for every 34 atoms.", "The crystal comes out as a metal with its U, which suits insulators: a U favours moments, and an order of charges or orbitals that would open a gap can be missed."]}, "run_times": {"this_property": ["Our DFT code, r²SCAN+U single point with Bader charges (34 atoms, 240 k-points, spin-polarised): 6.3 min on 16 vCPUs (AMD EPYC)."]}}